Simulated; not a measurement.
{"material": "amorphous Ga₀.₈Y₀.₂O₁.₅ on GaN", "family": "amorphous insulators on GaN and silicon carbide", "design": {"channel": "GaN", "host": "Ga", "guest": "Y", "share": 0.2, "nitrogen": 0}, "what": "one cell of amorphous Ga₀.₈Y₀.₂O₁.₅", "formula": "Ga37Y9O69", "method": "Quenched from the melt with the learned potential PET-MAD, which also gave the vibrations, and relaxed with its cell in r²SCAN (our DFT code). The gap with vibrations is from one snapshot, so its difference from the gap at rest is noisy. A gap is at Γ. It passes over one filled level for every 20 anions, and up to as many empty ones that are spread over fewer than ten atoms. The optical permittivity is from r²SCAN in VASP.", "check_against_measurements": {"summary": "Barriers for holes were compared with 18 photoemission values from three groups, mostly of simple oxides on GaN. A change of insulator within one group's values was 0.63 eV off, against 1.03 eV for predicting no change, but among the metal oxides alone it was hardly better than predicting no change. Barriers for electrons failed the same check (1.6 eV off, no better than no change), and oxynitrides, the interface's own dipole and the other properties are unchecked.", "properties": {"barrier for holes": {"bar": "missed, with an error in a change of 0.63 eV, where 0.5 was allowed and predicting no change gives 1.03", "least_change_taken_as_resolved": "0.65 eV"}}, "failed": {"barrier for electrons": "an error in a change of 1.63 eV, against a bar of 0.50 and 1.60 for predicting no change"}}, "known_limit": "Against 12 measured cases on GaN and SiC, ten of this method's conduction edges were within about 0.8 eV, as often high as low. MgO's was about 3 eV too low, and that of an oxide of Al and Ti 1.5 eV too high. So a change in the barrier for electrons between insulators was no better than predicting none.", "caveats": ["By our own rule, a cell is partly crystallised if its cations' strongest Bragg peak is over half a perfect crystal's. Glassy ones have 0.15 to 0.4 of it, and some lie between.", "The hybrid's gaps of these glasses can miss those of real films by about 2 eV either way. Silica's is 9.9 eV against a measured 8.9 (Afanas'ev and Stesmans, 2000), and MgO's barriers on GaN are 2.3 eV for holes and 0.1 for electrons, against a measured 1.2 and 2.8 (Supardan and colleagues, 2019)."], "quench_ps": 15.3, "partly_crystallised": false, "density_g_cm3": 5.029, "optical_permittivity_zz": 3.426, "gap_ev": {"r2scan": 2.949, "hse06": 4.084, "dielectric_dependent_pbe0": 5.237, "dielectric_dependent_pbe0_with_vibrations": 4.789}, "cations": {"Ga": {"anions_around": 4.378, "median_bond_angstrom": 1.879}, "Y": {"anions_around": 6.444, "median_bond_angstrom": 2.297}}, "largest_force_left_ev_angstrom": 0.025, "structure_from_learned_potential": {"lattice_angstrom": [[11.459, 0.0, 0.0], [0.0, 11.459, 0.0], [0.0, 0.0, 11.459]], "sites_fractional": [["O", 0.3348, 0.5238, 0.2227], ["O", 0.9199, 0.8249, 0.2044], ["O", 0.6639, 0.8791, 0.1201], ["O", 0.2456, 0.0845, 0.0291], ["Ga", 0.9988, 0.8943, 0.9205], ["O", 0.0875, 0.4626, 0.5332], ["O", 0.1909, 0.186, 0.4477], ["Ga", 0.3087, 0.1567, 0.3412], ["Ga", 0.6686, 0.6208, 0.9494], ["Ga", 0.8713, 0.0676, 0.6812], ["O", 0.261, 0.0089, 0.2783], ["Ga", 0.8808, 0.5124, 0.0775], ["Ga", 0.1007, 0.7039, 0.4673], ["O", 0.1252, 0.4161, 0.3031], ["Ga", 0.7228, 0.2791, 0.6912], ["O", 0.0151, 0.4464, 0.7442], ["Ga", 0.7487, 0.4403, 0.4361], ["Ga", 0.8067, 0.8066, 0.0981], ["Ga", 0.0481, 0.7395, 0.1686], ["Ga", 0.2052, 0.7053, 0.9333], ["O", 0.8099, 0.3583, 0.5785], ["O", 0.9359, 0.423, 0.9586], ["O", 0.726, 0.6787, 0.8082], ["O", 0.8828, 0.8496, 0.494], ["Ga", 0.3278, 0.9919, 0.1308], ["Ga", 0.2571, 0.2131, 0.8046], ["O", 0.4844, 0.4389, 0.6668], ["O", 0.5716, 0.9707, 0.5456], ["O", 0.4917, 0.5818, 0.4664], ["O", 0.3698, 0.8714, 0.6726], ["O", 0.6472, 0.235, 0.0111], ["Ga", 0.2604, 0.4917, 0.3572], ["O", 0.6778, 0.511, 0.3009], ["Y", 0.834, 0.2465, 0.9687], ["Y", 0.885, 0.2278, 0.2522], ["O", 0.4993, 0.6783, 0.704], ["Ga", 0.3396, 0.4789, 0.0411], ["Ga", 0.053, 0.1156, 0.4949], ["O", 0.1897, 0.4156, 0.0356], ["O", 0.1943, 0.7614, 0.2448], ["O", 0.2629, 0.3335, 0.6939], ["O", 0.031, 0.699, 0.6165], ["O", 0.133, 0.5835, 0.8593], ["O", 0.9695, 0.6534, 0.386], ["Ga", 0.7348, 0.842, 0.8203], ["Y", 0.6186, 0.1589, 0.4597], ["O", 0.3239, 0.3844, 0.459], ["O", 0.088, 0.8614, 0.7823], ["O", 0.686, 0.2244, 0.278], ["O", 0.2876, 0.2446, 0.2055], ["Y", 0.3723, 0.7152, 0.5585], ["Ga", 0.1883, 0.3242, 0.5467], ["Ga", 0.4667, 0.785, 0.8176], ["Y", 0.6553, 0.0793, 0.1494], ["O", 0.8417, 0.8547, 0.9467], ["Y", 0.626, 0.3802, 0.1636], ["O", 0.69, 0.9932, 0.3427], ["O", 0.1761, 0.8461, 0.4853], ["O", 0.997, 0.0502, 0.9329], ["O", 0.2626, 0.5924, 0.6658], ["Ga", 0.472, 0.4226, 0.5078], ["Ga", 0.1589, 0.3337, 0.1687], ["O", 0.3887, 0.4737, 0.8839], ["Ga", 0.9922, 0.5066, 0.3208], ["O", 0.8897, 0.3961, 0.3667], ["O", 0.5422, 0.7249, 0.9561], ["O", 0.123, 0.2563, 0.8839], ["O", 0.792, 0.096, 0.5447], ["O", 0.831, 0.1198, 0.1087], ["O", 0.044, 0.2418, 0.596], ["O", 0.5902, 0.1925, 0.6689], ["O", 0.6698, 0.7558, 0.3859], ["O", 0.503, 0.6767, 0.2052], ["Ga", 0.3432, 0.4743, 0.7347], ["Ga", 0.2409, 0.9163, 0.761], ["Ga", 0.9641, 0.3791, 0.6081], ["Ga", 0.3758, 0.2095, 0.0591], ["O", 0.0, 0.5776, 0.1692], ["O", 0.8478, 0.9095, 0.7255], ["Ga", 0.9844, 0.8545, 0.6436], ["Ga", 0.5781, 0.6286, 0.3381], ["O", 0.086, 0.7878, 0.014], ["Ga", 0.0989, 0.1438, 0.0038], ["O", 0.9549, 0.0826, 0.3716], ["Ga", 0.1034, 0.5715, 0.6921], ["O", 0.7858, 0.6461, 0.0613], ["O", 0.4438, 0.1433, 0.4131], ["O", 0.0148, 0.0135, 0.6147], ["Ga", 0.5761, 0.8902, 0.412], ["Y", 0.646, 0.5604, 0.6749], ["O", 0.4451, 0.3575, 0.0777], ["Ga", 0.2657, 0.8703, 0.356], ["O", 0.5853, 0.9073, 0.8111], ["O", 0.692, 0.406, 0.7839], ["Y", 0.4873, 0.0332, 0.6949], ["O", 0.392, 0.2162, 0.8938], ["O", 0.0416, 0.2326, 0.1276], ["O", 0.7658, 0.5839, 0.5225], ["O", 0.3821, 0.8449, 0.1263], ["Ga", 0.532, 0.7951, 0.0988], ["O", 0.4219, 0.8282, 0.3931], ["O", 0.46, 0.0855, 0.1222], ["O", 0.31, 0.8161, 0.8756], ["Ga", 0.8207, 0.7114, 0.4433], ["Ga", 0.8324, 0.9899, 0.4282], ["Ga", 0.0829, 0.424, 0.8999], ["O", 0.6226, 0.4826, 0.9999], ["O", 0.8166, 0.3766, 0.1357], ["O", 0.8277, 0.1857, 0.777], ["Y", 0.5396, 0.3467, 0.8866], ["O", 0.2811, 0.0696, 0.7388], ["O", 0.3037, 0.6374, 0.0377], ["O", 0.2377, 0.6294, 0.4316], ["O", 0.6109, 0.3575, 0.4723], ["Ga", 0.3334, 0.686, 0.1877]]}, "structure_after_r2scan": {"lattice_angstrom": [[11.089, -0.075, -0.319], [-0.075, 11.09, 0.014], [-0.319, 0.014, 12.05]], "sites_fractional": [["O", 0.2766, 0.5122, 0.2603], ["O", 0.9389, 0.8517, 0.1846], ["O", 0.6601, 0.8787, 0.1229], ["O", 0.2612, 0.1055, 0.0402], ["Ga", 0.0032, 0.9115, 0.9298], ["O", 0.1023, 0.4578, 0.5335], ["O", 0.2244, 0.1491, 0.4757], ["Ga", 0.3278, 0.1416, 0.3569], ["Ga", 0.6856, 0.6272, 0.9539], ["Ga", 0.8842, 0.0723, 0.6727], ["O", 0.2672, 0.0115, 0.2699], ["Ga", 0.8818, 0.5105, 0.0624], ["Ga", 0.0556, 0.7421, 0.4574], ["O", 0.0873, 0.4006, 0.3154], ["Ga", 0.7139, 0.2692, 0.6996], ["O", 0.9839, 0.4476, 0.7053], ["Ga", 0.7303, 0.4483, 0.4444], ["Ga", 0.812, 0.8333, 0.0888], ["Ga", 0.0471, 0.741, 0.15], ["Ga", 0.1952, 0.6955, 0.9235], ["O", 0.777, 0.3421, 0.5755], ["O", 0.9301, 0.4037, 0.9559], ["O", 0.7308, 0.6851, 0.8177], ["O", 0.8834, 0.8371, 0.4886], ["Ga", 0.3422, 0.003, 0.1362], ["Ga", 0.2724, 0.2204, 0.8199], ["O", 0.4972, 0.4402, 0.6388], ["O", 0.5431, 0.879, 0.5632], ["O", 0.468, 0.5905, 0.4481], ["O", 0.311, 0.8829, 0.6399], ["O", 0.6756, 0.2239, 0.0269], ["Ga", 0.2018, 0.5032, 0.4027], ["O", 0.686, 0.5397, 0.3105], ["Y", 0.8588, 0.2024, 0.9748], ["Y", 0.9254, 0.2289, 0.2643], ["O", 0.496, 0.6709, 0.7122], ["Ga", 0.3532, 0.471, 0.0032], ["Ga", 0.0829, 0.0593, 0.4886], ["O", 0.2462, 0.3595, 0.0551], ["O", 0.1954, 0.7615, 0.2254], ["O", 0.2751, 0.3276, 0.6991], ["O", 0.0338, 0.7043, 0.6102], ["O", 0.1286, 0.5675, 0.8394], ["O", 0.9382, 0.6512, 0.3704], ["Ga", 0.7292, 0.8548, 0.8178], ["Y", 0.6405, 0.1781, 0.4576], ["O", 0.3034, 0.3808, 0.4644], ["O", 0.0766, 0.8648, 0.7983], ["O", 0.7154, 0.2327, 0.2852], ["O", 0.3171, 0.2557, 0.2459], ["Y", 0.3801, 0.7291, 0.5568], ["Ga", 0.1947, 0.2988, 0.5582], ["Ga", 0.4702, 0.7665, 0.83], ["Y", 0.6692, 0.0804, 0.1687], ["O", 0.8331, 0.8955, 0.9435], ["Y", 0.6521, 0.3913, 0.1889], ["O", 0.6796, 0.0022, 0.3565], ["O", 0.1281, 0.8944, 0.4368], ["O", 0.013, 0.0716, 0.9543], ["O", 0.2715, 0.5903, 0.6584], ["Ga", 0.458, 0.4319, 0.4901], ["Ga", 0.194, 0.3647, 0.2018], ["O", 0.4218, 0.4869, 0.8691], ["Ga", 0.953, 0.5041, 0.2929], ["O", 0.8842, 0.4027, 0.4082], ["O", 0.5435, 0.71, 0.9651], ["O", 0.1245, 0.2714, 0.875], ["O", 0.7931, 0.0842, 0.5441], ["O", 0.8547, 0.1114, 0.1335], ["O", 0.0389, 0.2284, 0.5688], ["O", 0.5875, 0.1756, 0.6448], ["O", 0.6509, 0.7712, 0.3719], ["O", 0.4811, 0.6597, 0.1944], ["Ga", 0.3678, 0.4762, 0.7226], ["Ga", 0.2316, 0.9164, 0.763], ["Ga", 0.9498, 0.3687, 0.5605], ["Ga", 0.3782, 0.2375, 0.0848], ["O", 0.0125, 0.5782, 0.1558], ["O", 0.8371, 0.9091, 0.7177], ["Ga", 0.9751, 0.844, 0.663], ["Ga", 0.5554, 0.6406, 0.3336], ["O", 0.0835, 0.7827, 0.0023], ["Ga", 0.1234, 0.1867, 0.0156], ["O", 0.9587, 0.0743, 0.3795], ["Ga", 0.1081, 0.5617, 0.6662], ["O", 0.8145, 0.6704, 0.0485], ["O", 0.4667, 0.0822, 0.4308], ["O", 0.0253, 0.9998, 0.6226], ["Ga", 0.5482, 0.9091, 0.4152], ["Y", 0.6565, 0.5602, 0.6859], ["O", 0.4781, 0.3876, 0.0866], ["Ga", 0.2483, 0.8652, 0.3397], ["O", 0.57, 0.9052, 0.8072], ["O", 0.6876, 0.3967, 0.7894], ["Y", 0.4707, 0.0163, 0.6621], ["O", 0.4005, 0.243, 0.9195], ["O", 0.0624, 0.2561, 0.1372], ["O", 0.7469, 0.5901, 0.5309], ["O", 0.3771, 0.8541, 0.0967], ["Ga", 0.5223, 0.7877, 0.0991], ["O", 0.4044, 0.8215, 0.3769], ["O", 0.4742, 0.11, 0.1448], ["O", 0.308, 0.796, 0.8572], ["Ga", 0.793, 0.7061, 0.4302], ["Ga", 0.8324, 0.9834, 0.4293], ["Ga", 0.0423, 0.4189, 0.8509], ["O", 0.6932, 0.4782, 0.0157], ["O", 0.8535, 0.4133, 0.1859], ["O", 0.8315, 0.1752, 0.7771], ["Y", 0.5702, 0.3417, 0.9194], ["O", 0.2955, 0.0693, 0.767], ["O", 0.2849, 0.6157, 0.0367], ["O", 0.2026, 0.6658, 0.4398], ["O", 0.5811, 0.3635, 0.421], ["Ga", 0.3105, 0.6526, 0.1874]]}, "run_times": ["r²SCAN and HSE06 on the channel's crystal in our DFT code (4 atoms): 11 s on 16 vCPUs (Intel Xeon).", "melt, quench and vibrations of the glass with PET-MAD, 6 runs (115 atoms): 2,628 to 3,649 s each on 4 vCPUs (AMD EPYC).", "r²SCAN relaxation of the glass in our DFT code, 6 runs (115 atoms): 201 to 495 s each on 16 vCPUs (AMD EPYC).", "levels of the glass in our DFT code, once with HSE06 and twice with dielectric-dependent PBE0, 6 runs (115 atoms): 337 to 720 s each on 16 vCPUs (AMD EPYC, Intel Xeon).", "melt and quench of the insulator on the channel with PET-MAD, 10 runs (302 atoms): 763 to 1,830 s each on 16 vCPUs (AMD EPYC, Intel Xeon).", "r²SCAN relaxation of the stack in our DFT code, 10 runs (392 atoms): 367 to 997 s each on 16 vCPUs (Intel Xeon)."]}